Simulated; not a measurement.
{"formula": "MoO3", "space_group": "Pc", "property": "second-order optical susceptibility", "method": {"name": "r²SCAN perturbation theory to third order, for the electrons at low frequency with the ions held, on the structure from r²SCAN+rVV10", "program": "The DFT code, with our own scripts for the figures over directions", "known_error": "In our tests on 17 crystals with gaps over 1.5 eV in r²SCAN, a main entry was typically 15% from the one measured with infrared light and at worst 3 times it, in NaNO₂, and small entries were far rougher."}, "notes": ["The response has local fields but no excitons, and keeps r²SCAN's own gap, which is about 1.6 eV on its k-mesh, though a mesh can miss the band edges.", "d is half of χ⁽²⁾, in Voigt's notation with x along a, y along b and z normal to both. Symmetry, and Kleinman's at low frequency, gives the entries that aren't listed, and all change sign in the inverted crystal.", "A powder's d is Kurtz and Perry's root mean square over orientations, which ignores phase matching. The largest d is a size, without its sign.", "Miller's ratio is the powder's d over the cube of the mean linear susceptibility.", "The remaining notes are on the crystal's structure and ground state.", "The gap in r²SCAN+rVV10 is typically 20 to 30% too narrow, by our tests."], "caution": "The crystal's structure or ground state is in some doubt; see the notes after the results.", "structure": {"cell": {"a": 8.363, "b": 4.878, "c": 5.328, "beta": 112.34}, "sites": [["Mo", "2a", 0, 0.23, 0], ["Mo", "2a", 0.4989, 0.2696, 0.2446], ["O", "2a", -0.024, 0.5398, 0.1695], ["O", "2a", 0.107, -0.0299, 0.8019], ["O", "2a", 0.2937, 0.39, 0.1203], ["O", "2a", 0.482, 0.0244, 0.9339], ["O", "2a", 0.6026, 0.5064, 1.0299], ["O", "2a", 0.8024, 0.0815, 0.8817]], "relaxed_in": "r²SCAN+rVV10", "starting_structure": "a calculated one from the Materials Project"}, "values": {"powder_d_pm_per_V": 33.2, "largest_d_with_pump_and_harmonic_polarised_alike_pm_per_V": 54.1, "light_polarised_for_that_d": "at θ = 46° from z and φ = 130° from x", "d_pm_per_V": {"d33": -28.6, "d32": -25.1, "d13": 21.6, "d12": 20.8, "d31": -10.4, "d11": 7.67}, "refractive_indices_for_light_polarised": {"at θ = 76° from z and φ = 0° from x": 1.945, "at θ = 14° from z and φ = 180° from x": 2.504, "along b": 2.553}, "miller_ratio_pm_per_V": 0.359}, "measured": ["Measured on MoO3 (Pnma): refractive index 2.3."], "ground_state": {"method": "r²SCAN+rVV10", "program": "dft", "energy_above_hull_meV_per_atom": 79, "magnetic_order": "none"}, "notes_on_the_results": {"notes": ["The remaining notes are on the crystal's structure and ground state.", "In a separate calculation of its elastic constants at 0 K, a strain lowered the structure's energy, so it came out mechanically unstable. These values are for it undistorted.", "The crystal's relaxation moved far from the starting structure.", "The crystal lies 79 meV per atom above another structure of this formula, in space group P2_1/c.", "Another structure of this formula, a measured one (COD 9014987) in space group Pnma, lies 55 meV per atom below the crystal."]}, "run_times": {"this_property": ["r²SCAN DFPT Raman tensors and χ⁽²⁾ with their ground state (16 atoms, 75 k-points, 144-point k-mesh for the density and further k-points of its own for the field's response): 3.9 min on 16 vCPUs (AMD EPYC)."]}}